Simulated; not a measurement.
{"formula": "La4Ti3O12", "space_group": "P-1", "property": "effective masses", "method": {"name": "r²SCAN without spin–orbit coupling or phonons, as the bare bands' conductivity masses, averaged over each edge's carriers at 300 K", "program": "The DFT code and BoltzTraP2 26.3.1"}, "notes": ["A carrier's mass is the harmonic mean over directions.", "The distance to the next band is the least at one k-point, among the states within 0.1 eV of the edge.", "A density-of-states mass gives the effective density of states at 300 K, and can lie under the conductivity mass where a band isn't parabolic.", "Values are capped at 50 mₑ. A heavier mass is only rough, and the interpolation's noise can make it far too light.", "Coordinates of k are in the reciprocal axes of the conventional cell.", "The remaining notes are on the crystal's structure and ground state.", "In a wide-gap oxide of Ti, V, Nb, Ta, Mo or W, the gap in r²SCAN is typically 0 to 15% below the measured edge of absorption, by our tests."], "caution": "Some of these results are doubtful; see the notes after them.", "structure": {"cell": {"a": 6.61, "b": 6.681, "c": 13.215, "alpha": 98.2, "beta": 106.59, "gamma": 95.75}, "sites": [["La", "2i", 0.1134, 0.1314, 0.4108], ["La", "2i", 0.2392, 0.4113, 0.6923], ["La", "2i", 0.2099, 0.396, 0.1767], ["La", "2i", 0.3754, 0.7203, 0.9631], ["Ti", "2i", 0.0468, 0.1607, 0.888], ["Ti", "2i", 0.3188, 0.6389, 0.4418], ["Ti", "2i", 0.505, 0.9822, 0.7021], ["O", "2i", 0.0385, 0.7621, 0.9965], ["O", "2i", 0.0926, 0.4039, 0.8445], ["O", "2i", 0.1031, 0.4291, 0.3377], ["O", "2i", 0.094, 0.7804, 0.4552], ["O", "2i", 0.1673, 0.0225, 0.2211], ["O", "2i", 0.2381, 0.0565, 0.6832], ["O", "2i", 0.4513, 0.5454, 0.1058], ["O", "2i", 0.342, 0.441, 0.5333], ["O", "2i", 0.2976, 0.0696, 0.9363], ["O", "2i", 0.3949, 0.7249, 0.3204], ["O", "2i", 0.455, 0.7601, 0.7703], ["O", "2i", 0.494, 0.1438, 0.4256]], "relaxed_in": "r²SCAN", "starting_structure": "a guess, made by putting other elements into a known structure and scaling its cell"}, "values": {"electron_mass_mₑ": 12, "electron_masses_by_direction_mₑ": {"at 10° from b": 5.5, "at 15° from a": 14, "normal to the ab plane": "over 50"}, "electron_density_of_states_mass_mₑ": 7.7, "effective_density_of_conduction_states_at_300_K_per_cm3": 5.4e+20, "conduction_bottom_at": "Γ", "distance_to_the_next_conduction_band_eV": 0.03, "hole_mass_mₑ": 8.0, "hole_masses_by_direction_mₑ": {"at 11° from b": 3.7, "at 17° from the normal to the ab plane": 12, "at 13° from a": "over 50"}, "hole_density_of_states_mass_mₑ": 8.6, "effective_density_of_valence_states_at_300_K_per_cm3": 6.4e+20, "valence_top_at": "zone-boundary point k = (−0.5, 0.5, 0.5)", "distance_to_the_next_valence_band_eV": 0.03}, "ground_state": {"method": "r²SCAN", "program": "dft", "energy_above_hull_meV_per_atom": 101, "magnetic_order": "none"}, "notes_on_the_results": {"notes": ["Electrons, whose edge lies at Γ: 5.49 mₑ at 10° from b, 14.4 at 15° from a and 130 normal to the ab plane, with a harmonic mean of 11.6. Their density-of-states mass, with all bands and valleys, is 7.73 mₑ. At the edge's own wavevector, the next band lies 0.20 eV higher. Among the states within 0.1 eV of the edge, that vertical distance falls to about 0.03 eV.", "Holes, whose edge lies at the zone-boundary point k = (−0.5, 0.5, 0.5): 3.69 mₑ at 11° from b, 11.9 at 17° from the normal to the ab plane and 55 at 13° from a, with a harmonic mean of 8.05. Their density-of-states mass, with all bands and valleys, is 8.63 mₑ. At the edge's own wavevector, the next band lies 0.16 eV lower. Among the states within 0.1 eV of the edge, that vertical distance falls to about 0.03 eV.", "The remaining notes are on the crystal's structure and ground state.", "The crystal's relaxation moved far from the starting structure.", "Another structure of this formula, a measured one (COD 1526720) in space group R-3, lies 92 meV per atom below the crystal."], "on_the_method": {"known_error": "We have no test on bands as narrow as its electrons' and holes', whose masses depend strongly on the functional, and whose real carriers often hop as small polarons."}}, "run_times": {"this_property": ["r²SCAN single point with band energies, 5 runs (38 atoms, 24 k-points): from 12 s (bands at 1 k-point) to 85 s (bands at 320 k-points) on 16 vCPUs (AMD EPYC), summing to 4.6 min.", "BoltzTraP2, band interpolation and Boltzmann transport (38 atoms, 16 bands, 317 irreducible k-points): 5 s on 4 vCPUs (AMD EPYC).", "Together these used 73 vCPU-minutes."]}}